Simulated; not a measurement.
{"film": "Rh", "face": "Rh(111)", "precursor": "[RhCl(CO)2]2", "co_reactants": ["H2O"], "about": "A calculated cycle of thermal atomic layer deposition (ALD), in growth on one face of the film itself, so it says nothing of nucleation on another material. Its values are calculated, and use a measurement only where they say so. The precursor and the process may never have been tried, and volatility wasn't calculated. * marks an adsorbed species, (g) a gas and (s) a solid. Formulas show which atoms are joined, and no multiple bonds.", "caveat": "In rev-vdW-DF2's tests of this slab with Cl, CO and an adatom, a finer k-mesh than the energies' moved an energy of adsorption by up to 0.01 eV (0.6%), a wider cell (where the site was the same) by 0.04 eV (2.1%), and more held layers by 0.06 eV (3.0%), where the percentages are of those energies' mean size. The clean slab has no moment in rev-vdW-DF2, but r²SCAN+rVV10 has a magnetic state that is 3 meV an atom lower, which isn't used.", "series": ["Thermal ALD on Rh(111) with H2O, in which the metal's precursor changes", "Thermal ALD on Rh(111) from [RhCl(CO)2]2, in which the co-reactant changes", "Thermal ALD from [RhCl(CO)2]2 and H2O, in which the film or its face changes"], "conditions": "[RhCl(CO)2]2 at 10 Pa for 2 s, then H2O at 100 Pa for 10 s, each followed by 5 s in vacuum. Single RhCl(CO)2 units are in equilibrium with larger molecules, which are taken to land as such units with no barrier.", "method": {"slab": "The slab was cut from the crystal at rev-vdW-DF2's lattice (a = 3.811 Å), and is 6.6 Å thick, with its lowest 50% of atoms held.", "dft": "Plane-wave PAW DFT in our DFT code. Each adsorbed fragment and each step was calculated alone on a slab about 11 to 14 Å wide. Learned potentials proposed poses and paths, and rev-vdW-DF2 gave the structures and the adsorbates' harmonic vibrations. r²SCAN+rVV10, optB88-vdW and RPBE are single points on those. optB88-vdW is close kin to rev-vdW-DF2, so their agreement shows little. RPBE has no dispersion, and can leave a molecule unbound on those structures, which acts as a false barrier to its landing, so its kinetics means little for bulky precursors.", "network": "The steps were listed by rule: the loss of each ligand, the scissions of small fragments, chosen transfers of H and of ligands, and the ways to volatile products. A step outside that list may be faster. A metal complex or silane that any of our cycles doses is taken only in the pose in which it lands, even where a step makes it on the face. Some have a form that is lower by 0.2 to about 2 eV, so such a step can be far too slow. No step here joins C* to C2*, which can matter. ", "rates": "Harmonic transition-state theory, on the adsorbates' own modes less a saddle's lowest, with those under 50 cm⁻¹ raised to that, and ideal gases with their full entropy. There's no tunnelling, and equivalent paths count once. Diffusion and a molecule's landing in its adsorbed state are assumed to have no barrier. An atom joins or leaves a solid, with no barrier, as a bare adatom. On a flat face a lone one usually lies well above the solid, so the last ligand may leave more easily at a real step or island. A metal atom can also do so with one of the face's O, as at a kink, and in a further run with one halogen. Either can give etching, which may or may not be real. Where DFT's layers of a compound film's own elements, or of Al or Zn, gather into islands, atoms also pass straight between those and the solids, which can speed etching as well as growth, though a step's values are a lone adatom's. Other atoms first have to leave theirs.", "simulation": "Our own mean-field rate equations, with 15 sites a nm² and nothing fitted to measurements, ran from the clean face for up to 100 cycles. Residues can go on building up for thousands, so even a growth that isn't marked as still changing may later fall, or stop. By-products never return, one with a metal, Si or B but no C or H leaves no faster than its vapour pressure in that functional allows (where it isn't also a reactant, and the calculated solids and 100 Pa of O2 can make it up; RPBE's is often many powers of ten above the others', and can give false etching), and the face keeps its structure. In a cycle, residues stay on top and block the face, and a solid that their chemical potentials favour is only noted. The precursor was also run by itself, on the steps that all its cycles on this face share, and once more with its metal's carbides, nitrides, oxides and phosphides free to grow and one atomic layer of the film within reach. Any carbon of its own can also become graphite, with no barrier, in a third such run, and in no other. In those three its own O, and its N except on a nitride, are crowded as its other fragments are. No other solid has a surface of its own, so the model can miss the growth of an oxide that ends a real window. The cycles ended sooner only where they repeated exactly, or were very slow to integrate. Any others are marked as still changing if their deposit varied by over 5% plus 0.005 atoms a nm² in the last 30, unless they swing. A swing's mean can depend on the time steps. Bare foreign adatoms that are under 1e-20 a site name no solid, unless the face also holds islands of them, or bare carbon chains. A gas whose solids weren't calculated is assumed to have another halide's vapour pressure: RhCl3 takes RhI3's. In rev-vdW-DF2 at 300 °C, 37 pairs of one metal's like chlorides, bromides and iodides, of which at least one was under 100 Pa, differed by a mean 0.8 powers of ten (6% of the free energy of vaporisation), and Mo's and Rh's fluorides by up to 4.", "crowding": "A fragment's binding weakens as in DFT's layers of it, or of one with the same two or more atoms other than H, and steeply beyond the densest, which a small cell can make too sharp for a large ligand. Any other, and NH3, is raised by the layer's spreading pressure times its van der Waals footprint, and if it's volatile by at most its binding. Any attraction in DFT's layers is left out, unless single atoms gather into islands. A gas with a calculated vapour pressure counts as volatile above 1e-4 Pa, a sharp switch that can itself start or stop the growth. Only this cycle's own layers lend their curves, so another cycle on this face may crowd the same fragment differently. A molecule that may lie on top of the layer takes almost no room, so one that evaporates slowly can pile up past a layer. A metal complex's saddle is raised as its reactants are, and any other by the mean of its two sides. There are no hydrogen bonds between unlike species, so NH3 and H2O are hindered too much. In 5678 of our rev-vdW-DF2 calculations of a fragment or a saddle in a layer of another, made after this rule was chosen, the mean rise was 0.52 eV, and 0.80 eV by this rule, whose mean error was 0.50 eV (77% of the rises' mean size). 40% of those layers were of O, CO, Cl or F, and 75% on pure metals. A full layer can jam, since a step's products need their whole size in it, which can give a false lack of growth. Growth can be very sensitive to those sizes: making one residue 7% smaller cut one cycle's a hundredfold, and giving fragments that differ only in H their own sizes, in place of one, moved some onsets by over 200 K, in several functionals alike. The model also assumes that H crowds only H, that bare metal atoms crowd only each other, that a co-reactant's own O, N, halogen, Si, B, Al or Zn species crowd only each other (but for O beside a halide or oxide precursor), and that all the rest crowd each other. In DFT's layers those groups do crowd each other. The assumption stands in for a real layer's defects and for reactions on top of it, so the groups' amounts can add up to more than a real face holds. One further run has a single group."}, "checks_against_measurements": ["This model missed our pass mark against published processes (70% of each outcome right, and temperatures within 50 K, better than guessing their median and 75% in order). So did an earlier version, whose cases guided its changes. It ran at its own doses, on flat faces, and is fitted to no case, but wasn't built blind to any. Growth counted, self-limited or not, at any temperature that the paper tried, unless one foreign solid stayed favoured. The figures are rev-vdW-DF2's. Its new cases are too few for a pass. Of 6 processes that grew the metal, it grew it in 3, but all of those are just old cases with one more dose. In 6 that grew an oxide or a nitride, it grew no metal, but nothing else either. For 7 precursors, its temperatures of decomposition were a mean 219 K from the published ones (42% of the absolute temperature; +162 K with its sign), or 120 K (23%; +40 K) if their carbon can become graphite, against 85 K for guessing their median. Many of the published ones are only upper bounds, and one is disputed. On the old cases, which are no test of the changes, it grew the metal in 19 of the 24 that did (RPBE in 4, and rev-vdW-DF2 in 2 if every adsorbate crowds every other), and wrongly in 3 of the 11 that didn't. It was off by 78 K (16%; +58 K) in 18 lowest reported temperatures of growth, against 47 K for guessing, and by 267 K (50%; +255 K) in 8 of decomposition, or 126 K (24%; +37 K) with graphite, against 86 K. Temperatures outside 50 to 650 °C count as those ends, and without graphite 9 of the 15 precursors didn't decompose below 650 °C. Most of the processes that grew the metal burn the ligands of Ru, Rh or Ir, and none confirms the model's growth from a chloride, or of a silicide or an aluminide.", "Against the tabulated enthalpies of 26 whole reactions of 12 precursors (halides, carbonyls and RuO₄), for each molecule of precursor, the mean absolute error was 1.57 eV (47% of the mean size) in rev-vdW-DF2, 1.59 (47%) in r²SCAN+rVV10, 1.94 (57%) in optB88-vdW and 1.76 (52%) in RPBE. Every one was too far uphill in every method, so the methods' spread doesn't show this error. VASP repeated three of them in all but RPBE, and was a further 0.05 to 0.36 eV uphill (2% to 13% of the error). In rev-vdW-DF2, 93 differences between them of over 0.3 eV (5.1 on average) were 15% off, and 95% had the right sign. So rev-vdW-DF2 missed our pass mark (0.5 eV and 15%). For 3 that burn two precursors' ligands, the mean absolute error was 5.53 eV (8.9% of the mean size) in rev-vdW-DF2, 4.46 (7.1%) in r²SCAN+rVV10, 5.67 (9.1%) in optB88-vdW and 4.88 (7.8%) in RPBE. So rev-vdW-DF2 missed our pass mark (the same).", "Against 15 barriers of small molecules on Ru, Rh, Ir and NiAl, derived from measurements (three are those of functionals that match molecular beams, one of them RPBE), the mean absolute error was 0.41 eV (46% of the mean size) in rev-vdW-DF2, 0.50 (55%) in r²SCAN+rVV10, 0.35 (39%) in optB88-vdW and 0.16 (18%) in RPBE. On average rev-vdW-DF2 put the 7 from the gas 0.56 eV (77%) too low, the 5 splittings on the surface 0.29 eV (31%) too low and the 3 recombinations 0.28 eV (22%) too high. In rev-vdW-DF2, 29 differences between them of over 0.2 eV (0.87 on average) were 58% off, and 86% had the right sign. So rev-vdW-DF2 missed our pass mark (0.2 eV and 25%, with differences under 50% off and 85% right in sign). RPBE met it. Trends between faces are barely tested. No measured case had a halogen, a precursor or a large ligand, or was on Mo or a silicide.", "Against 9 binding energies of H, O and small molecules on Ru, Rh and Ir, derived from measurements, the mean absolute error was 0.33 eV (29% of the mean size) in rev-vdW-DF2, 0.49 (43%) in r²SCAN+rVV10, 0.33 (29%) in optB88-vdW and 0.29 (25%) in RPBE. In rev-vdW-DF2, all of them were too strong. RPBE's error is mostly that of NH₃ and two alkanes, which it binds too weakly or not at all. In rev-vdW-DF2, 7 differences between them of over 0.2 eV (0.61 on average) were 25% off, and 100% had the right sign. So rev-vdW-DF2 missed our pass mark (0.2 eV and 25%, with differences under 50% off and 85% right in sign). Trends between faces are barely tested. No measured case had a halogen, a precursor or a large ligand, or was on Mo or a compound."], "this_network": {"fragments": 44, "steps": {"with a saddle": 64, "with no saddle on their lowest proposed path": 3, "with an estimated top": 2, "dropped, since a fragment of theirs falls apart by itself": 1}, "layers": 11}, "how_steps_are_given": "Each functional's list is the reaction energy and the barrier (electronic, in eV), and log10 of the rate constant per second at 200, 300 and 400 °C. All are for the bare face, and count from reactants that lie apart, so crowding changes them. A rate is the constant times each reactant's coverage, and a landing's is for one site at its dose's pressure. The bonds and the prefactor are rev-vdW-DF2's, and the prefactor goes with the electronic barrier at 300 °C. The lists of fastest steps rank only scissions, chosen transfers and desorption, and not additions or most other reverse steps, which may be faster.", "cycle": {"simulation": "rev-vdW-DF2's at 250 °C", "outcome": "unlimited growth", "its last cycle's balance for each Rh atom, to two figures, without traces but with side reactions, which an endless supply of gas can make huge": "RhCl(CO)2(g) → Rh(s) + 0.47 Cl2(g) + 2 CO(g) + 0.059 HCl(g)", "doubt": "For its gases to leave at 250 °C, the model's crowding has to weaken their binding: Cl2's by at least 2.6 eV. On a real face they may stay, or react in another way.", "route": "One closed route along that cycle's net flows, for one unit of Rh. Others run beside it, so its net reaction needn't be the balance. On balance this route takes up no H2O.", "net": {"reaction": "RhCl(CO)2(g) → Rh(s) + 1/2 Cl2(g) + 2 CO(g)", "electronic energy, and free energy at 200, 300 and 400 °C with each gas at 1 bar, in eV": {"rev-vdW-DF2": [1.33, 0.39, 0.22, 0.04], "r²SCAN+rVV10": [1.46, 0.52, 0.35, 0.18], "optB88-vdW": [1.31, 0.38, 0.2, 0.03], "RPBE": [1.7, 0.77, 0.59, 0.42]}, "agreement": "The functionals agree on the sign at 300 °C, where they differ by up to 0.39 eV, or 115% of its mean size.", "by_other_methods": {"about": "Enthalpy at 298 K, partly from measurement. The gases and the solid's free atoms are in each method, in Gaussians, with rev-vdW-DF2's vibrations. The atoms condense by their elements' measured enthalpies of sublimation (CRC Handbook, 2000), and a compound forms from its elements in rev-vdW-DF2. It has no spin–orbit coupling, whose lowering of a heavy atom would put deposition further downhill. No rate or simulation uses it. Against the tabulated enthalpies of 12 reductions of gaseous halides and oxides by H₂, the mean absolute error was 0.46 eV (20% of the mean size) in ωB97M-V, 0.55 (23%) in ωB97M(2) and 0.35 (15%) in CCSD(T). So ωB97M-V missed our pass mark (0.5 eV and 15%). On the 26 reactions by which the slabs' methods were checked, the mean absolute error was 0.72 eV (21% of the mean size) in ωB97M-V, 0.85 (25%) in ωB97M(2) and 0.32 (9.4%) in CCSD(T). On the 3 that burn ligands, the mean absolute error was 1.68 eV (2.7% of the mean size) in ωB97M-V, 1.68 (2.7%) in ωB97M(2) and 0.32 (2.1%) in CCSD(T) (on the 1 that gave a value). No scored case had Rh or Ir.", "enthalpy_at_25_°C_eV": {"CCSD(T)": 0.54, "ωB97M-V": 0.2, "ωB97M(2)": 0.73}}}, "doses": [{"dose": "[RhCl(CO)2]2", "sum": "RhCl(CO)2(g) → Rh(s) + 1/2 Cl2(g) + 2 CO(g)", "steps": [{"step": "RhCl(CO)2(g) → RhCl(CO)2*", "rev-vdW-DF2": [-3.58, 0.0, -1.6, 0.5, 2.0], "r²SCAN+rVV10": [-4.14, 0.0, -2.8, -0.5, 1.1], "optB88-vdW": [-3.53, 0.0, -1.8, 0.4, 1.8], "RPBE": [-1.92, 0.0, 1.5, 3.0, 3.6]}, {"step": "RhCl(CO)2* → RhCl(CO)* + CO*", "rev-vdW-DF2": [-0.39, 0.29, 10.1, 10.6, 11.0], "r²SCAN+rVV10": [-0.37, 0.31, 9.8, 10.4, 10.8], "optB88-vdW": [-0.37, 0.27, 10.2, 10.7, 11.1], "RPBE": [-0.46, 0.26, 10.4, 10.9, 11.2], "bonds_at_the_saddle": "Rh–C 2.51 Å", "log10_prefactor": 13.1}, {"step": "RhCl(CO)* → RhCl* + CO*", "rev-vdW-DF2": [0.47, 0.49, 7.5, 8.4, 9.0], "r²SCAN+rVV10": [0.51, 0.51, 7.3, 8.2, 8.9], "optB88-vdW": [0.5, 0.53, 7.1, 8.1, 8.7], "RPBE": [0.54, 0.63, 6.1, 7.2, 8.0], "bonds_at_the_saddle": "Rh–O 2.75 Å", "log10_prefactor": 12.7}, {"step": "RhCl* → Rh* + Cl*", "rev-vdW-DF2": [-0.02, 0.23, 10.1, 10.5, 10.8], "r²SCAN+rVV10": [-0.03, 0.24, 10.0, 10.4, 10.8], "optB88-vdW": [0.03, 0.26, 9.7, 10.2, 10.6], "RPBE": [0.07, 0.32, 9.2, 9.7, 10.2], "bonds_at_the_saddle": "Rh–Cl 2.86 Å", "log10_prefactor": 12.5}, {"step": "CO* → CO(g)", "times": "2", "rev-vdW-DF2": [2.1, 2.1, -5.7, -1.9, 0.7], "r²SCAN+rVV10": [2.3, 2.3, -7.8, -3.7, -0.8], "optB88-vdW": [2.0, 2.0, -4.6, -1.0, 1.5], "RPBE": [1.58, 1.58, -0.2, 2.7, 4.6], "log10_prefactor": 16.6}, {"step": "2 Cl* → Cl2(g)", "times": "1/2", "note": "No minimum was found for Cl2*, whose pieces stand for it.", "rev-vdW-DF2": [4.38, 4.38, -30.0, -22.0, -16.4], "r²SCAN+rVV10": [5.01, 5.01, -36.7, -27.6, -21.2], "optB88-vdW": [4.31, 4.31, -29.2, -21.4, -15.9], "RPBE": [3.31, 3.31, -18.7, -12.7, -8.5], "log10_prefactor": 16.4}, {"step": "Rh* → Rh(s)", "reaction_energy_eV": {"rev-vdW-DF2": -1.55, "r²SCAN+rVV10": -1.62, "optB88-vdW": -1.47, "RPBE": -1.36}}]}]}, "competing_reactions": {"fastest_steps_of_each_reactant_and_ligand": {"RhCl(CO)2*": [{"step": "RhCl(CO)2* → RhCl(CO)* + CO*", "values": "as above"}, {"step": "RhCl(CO)2* → Rh(CO)2* + Cl*", "rev-vdW-DF2": [-0.25, 0.23, 10.1, 10.5, 10.8], "r²SCAN+rVV10": [-0.31, 0.25, 9.9, 10.3, 10.7], "optB88-vdW": [-0.15, 0.24, 10.1, 10.5, 10.8], "RPBE": [-0.09, 0.19, 10.5, 10.9, 11.1], "bonds_at_the_saddle": "Rh–Cl 3.29 Å", "log10_prefactor": 12.6}, {"step": "RhCl(CO)2* + H* → Rh(CO)2* + HCl*", "note": "Its lowest proposed path only rose, with no saddle, so the barrier is a lower bound for that path.", "rev-vdW-DF2": [1.27, 0.7], "r²SCAN+rVV10": [1.42, 1.99, -5.5, -1.8, 0.8], "optB88-vdW": [1.28, 1.62, -1.6, 1.5, 3.6], "RPBE": [1.2, 1.36, 1.2, 3.8, 5.5], "log10_prefactor": 15.7}, {"step": "RhCl(CO)2* → RhCl(CO)2(g)", "rev-vdW-DF2": [3.58, 3.58, -19.3, -12.8, -8.3], "r²SCAN+rVV10": [4.14, 4.14, -25.3, -17.7, -12.5], "optB88-vdW": [3.53, 3.53, -18.9, -12.4, -8.0], "RPBE": [1.92, 1.92, -1.7, 1.7, 4.1], "log10_prefactor": 18.6}], "H2O*": [{"step": "H2O* → H2O(g)", "rev-vdW-DF2": [0.5, 0.5, 10.1, 10.8, 11.3], "r²SCAN+rVV10": [0.64, 0.64, 8.6, 9.6, 10.2], "optB88-vdW": [0.51, 0.51, 10.0, 10.7, 11.2], "RPBE": [0.08, 0.08, 13.0, 13.1, 13.1], "log10_prefactor": 15.2}, {"step": "H2O* + O* → 2 OH*", "rev-vdW-DF2": [0.26, 0.37, 8.8, 9.2, 9.6], "r²SCAN+rVV10": [0.11, 0.37, 8.7, 9.2, 9.5], "optB88-vdW": [0.26, 0.38, 8.7, 9.2, 9.5], "RPBE": [0.53, 0.53, 6.8, 7.7, 8.5], "bonds_at_the_saddle": "O–H 1.32 Å, H–O 1.14 Å", "log10_prefactor": 12.5}, {"step": "H2O* → OH* + H*", "rev-vdW-DF2": [-0.03, 0.92, 4.4, 5.8, 6.7], "r²SCAN+rVV10": [-0.17, 0.97, 3.9, 5.4, 6.4], "optB88-vdW": [0.01, 0.95, 4.1, 5.5, 6.5], "RPBE": [0.24, 1.01, 3.5, 5.0, 6.1], "bonds_at_the_saddle": "O–H 1.53 Å", "log10_prefactor": 13.9}], "CO*": [{"step": "CO* → CO(g)", "values": "as above"}, {"step": "CO* → C* + O*", "rev-vdW-DF2": [0.96, 2.8, -16.9, -11.8, -8.2], "r²SCAN+rVV10": [0.79, 2.83, -17.2, -12.1, -8.4], "optB88-vdW": [1.0, 2.84, -17.4, -12.2, -8.5], "RPBE": [1.24, 3.04, -19.5, -13.9, -10.0], "bonds_at_the_saddle": "C–O 1.86 Å", "log10_prefactor": 12.8}]}, "the_precursor_alone": {"about": "One dose and purge of the precursor on the clean face at 400 °C, in rev-vdW-DF2's simulation.", "gases_given_off_less_taken_up_per_nm2": {"CO(g)": 460, "RhCl(CO)2(g)": -220, "Cl2(g)": 110, "[RhCl(CO)2]2(g)": -4.0, "Cl(g)": 0.0063}, "left_on_each_nm2": {"Cl*": 7.1}, "doubt": "For its gases to leave at 400 °C, the model's crowding has to weaken their binding: Cl2's by at least 2.1 eV. On a real face they may stay, or react in another way.", "one_of_its_routes": "RhCl(CO)2(g) → Rh(s) + 1/2 Cl2(g) + 2 CO(g)", "steps": [{"step": "RhCl(CO)2(g) → RhCl(CO)2*", "values": "as above"}, {"step": "RhCl(CO)2* → RhCl(CO)* + CO*", "values": "as above"}, {"step": "RhCl(CO)* → RhCl* + CO*", "values": "as above"}, {"step": "RhCl* → Rh* + Cl*", "values": "as above"}, {"step": "CO* → CO(g)", "times": "2", "values": "as above"}, {"step": "2 Cl* → Cl2(g)", "times": "1/2", "values": "as above"}, {"step": "Rh* → Rh(s)", "values": "as above"}]}, "by_thermodynamics": {"about": "Each reactant's most favourable overall reaction by itself or with the film, whatever its rate, among the calculated solids and this network's gases, by rev-vdW-DF2's free energy at 300 °C.", "[RhCl(CO)2]2": {"reaction": "[RhCl(CO)2]2(g) → 2 Rh(s) + 2 C(s) + 2 CO2(g) + Cl2(g)", "electronic energy, and free energy at 200, 300 and 400 °C with each gas at 1 bar, in eV": {"rev-vdW-DF2": [-0.03, -0.9, -1.07, -1.24], "r²SCAN+rVV10": [0.23, -0.64, -0.81, -0.98], "optB88-vdW": [0.19, -0.68, -0.85, -1.02], "RPBE": [0.94, 0.07, -0.1, -0.27]}, "agreement": "The functionals agree on the sign at 300 °C, where they differ by up to 0.97 eV, or 137% of its mean size."}, "H2O": "none"}, "decomposition_in_the_gas": {"method": "Single points in Gaussian bases in our DFT code, on PBE0-D3(BJ) structures, for the single steps that a search with the learned potential OrbMol-v2 found likeliest. Saddles have transition-state theory's rates, and bonds that break without one a ceiling, from rejoining at every collision. The rates are for 10 Pa of the vapour in 100 Pa of N2, and are forward ones alone, so less is lost where the products rejoin. Surfaces, chains and routes of several steps aren't counted, and can be far faster. Against 5 measured rates of silanes' and aluminium alkyls' eliminations at high pressure, the rates were off by a mean factor of 18.1 in ωB97M-V, 19.8 in PBE0-D3(BJ) and 86.0 in r²SCAN-D4. As free-energy barriers, in ωB97M-V, 8 differences between them of over 0.2 eV (0.68 on average) were 29% off, and 100% had the right sign. So ωB97M-V missed our pass mark (tenfold, with differences under 50% off and 85% right in sign). No transition metal's rate was checked, nor the slowing at low pressure. These rates aren't in the simulation.", "[RhCl(CO)2]2": {"fastest_at_400_°C": "Rh2Cl2(CO)4 → Rh2Cl2(CO)3 + CO", "log10 of a ceiling on the calculated channels' forward rate per second at 200, 300 and 400 °C": {"ωB97M-V": [-3.2, 0.6, 3.3], "PBE0-D3(BJ)": [-6.4, -2.0, 1.1], "r²SCAN-D4": [-8.6, -3.8, -0.5], "ωB97M(2)": [-6.1, -1.8, 1.2]}, "notes_on_the_results": {"doubts": ["The splitting of Rh2Cl2(CO)4 isn't counted as decomposition. In ωB97M-V, under 0.1% of the formula units in 10 Pa are single RhCl(CO)2 at 100 °C, and 0.156% at 400 °C. The total lacks their reactions with each other, and the oligomers' own channels, but for a neutral ligand's loss."]}}, "H2O": {"fastest_at_400_°C": "H2O → OH + H", "log10 of a ceiling on the calculated channels' forward rate per second at 200, 300 and 400 °C": {"ωB97M-V": [-45.4, -36.0, -29.4], "PBE0-D3(BJ)": [-44.1, -35.0, -28.5], "r²SCAN-D4": [-44.1, -34.9, -28.5], "ωB97M(2)": [-45.7, -36.3, -29.6], "CCSD(T)": [-45.7, -36.3, -29.6]}}}}, "simulated_growth": {"about": "Simulated every 25 °C. Growth is the metal's atoms a nm² in the last cycle, and counts from 0.15. It's unlimited, as in chemical vapour deposition, if it's over 30 or if a dose of the precursor by itself still deposits over a quarter as much after 200 to 1,900 s of it, on the shared steps, which lack any traps or routes that this cycle's add. That deposit may then still be changing, by tenfold or more. What one reactant deposits otherwise is named at about that share, and etching is a net loss of the metal. Such rates assume an endless supply of gas. Self-limited growth needn't be saturated, since the cycle may clear the residues that stop a reactant by itself. A window is where growth is self-limited, the metal's share of the deposit is within 9 at.% of the film's, the precursor doesn't go on depositing with its residues, and no foreign solid is named. One is named only if it's favoured at the end of every dose (in unlimited growth, of the precursor's), among the elements and the incomplete set of compounds, nearly all binary, that were calculated. The face also has to hold over one atom a nm² of each of its foreign elements, even if only in whole ligands, so a solid may be favoured within a window too. Of several, the one that gains most for each of its atoms is named, though another may be more stable. All four functionals put every checked deposition from a halide, a carbonyl or RuO4 too far uphill, by about half of its enthalpy's mean size, so a lack of growth, or etching, may be false even where they agree.", "doubt": "The precursor's carbon has no sink in the model's main runs, so any that stays shuts the face, and limits the growth by assumption. A lack of deposition by the precursor alone, or a window's upper end, is therefore no sign that it's stable. In the other limit, if its carbon can also become graphite with no barrier, which may be too easy, the precursor alone first goes on depositing at 250 °C in rev-vdW-DF2. Only bare C atoms and chains become graphite, so any other fragments can jam the face, and delay that by over 100 K. RhCl3 (which is assumed to be as volatile as RhI3) leaves as fast as its vapour pressure in the model allows at 475 to 650 °C in rev-vdW-DF2; 550 to 650 °C in r²SCAN+rVV10; 525 to 650 °C in optB88-vdW. That rate is an upper bound, and the pressure can be several powers of ten off, so any etching, onset or end of growth there is unsure. At 250 °C in rev-vdW-DF2; 300 °C in r²SCAN+rVV10; 250 to 275 °C in optB88-vdW the face grows under a layer of RhCl3*, whose volatility is assumed and whose size is rough, so that growth may be false.", "rev-vdW-DF2": {"outcomes": {"50 to 225 °C": "no growth of Rh", "250 to 650 °C": "unlimited growth"}, "°C": [100, 150, 200, 250, 300, 350, 400], "Rh in a cycle": [0, 0, 0.013, 0.48, 7.9, 35, 230], "Rh from the precursor alone, with no sink for its carbon": [0.021, 0, 0.0092, 0.24, 3.5, 29, 220], "Rh from the precursor alone, if its residues can form solids, and its carbon graphite, with no barrier": [0.021, 0, 0.0092, 0.24, 3.5, 29, 220], "still_changing_in_the_last_cycle": "100 °C", "C left in broken ligands by its first dose": [0, 0, 0, 0, 0, 0, 0], "at_225_°C_where_the_cycles_give_no_growth": {"left_on_each_nm2": {"RhCl3*": 2.2, "Cl*": 1.6}, "most_limiting_step": "2 Cl* → Cl2(g), in the dose and purge of [RhCl(CO)2]2. Its barrier on the bare face is 4.38 eV. Made ten times faster both ways, it raises the growth a few cycles later from 0.086 to 0.19, the most of 4 tried that pile up no residue. Over the last 20 of 200 more cycles the mean growth is 0.19 with that haste, and 0.086 without."}}, "r²SCAN+rVV10": {"outcomes": {"50 to 275 °C": "no growth of Rh", "300 to 650 °C": "unlimited growth"}, "°C": [100, 150, 200, 250, 300, 350, 400], "Rh in a cycle": [0, 0, 0, 0.014, 0.45, 8.6, 21], "Rh from the precursor alone, with no sink for its carbon": [0.019, 0, 0, 0.009, 0.17, 2.2, 15], "Rh from the precursor alone, if its residues can form solids, and its carbon graphite, with no barrier": [0.019, 0, 0, 0.009, 0.17, 2.2, 15], "still_changing_in_the_last_cycle": "125 °C", "earlier_cycles_that_did_grow_where_the_last_doesn't,_if_ten_or_more": {"150 °C": 10}, "C left in broken ligands by its first dose": [0, 0, 0, 0, 0, 0, 0], "at_275_°C_where_the_cycles_give_no_growth": {"left_on_each_nm2": {"RhCl3*": 2.2, "Cl*": 1.6}, "most_limiting_step": "OH* → H* + O*, in the dose and purge of H2O. Its barrier on the bare face is 1.11 eV. Made ten times faster both ways, it raises the growth a few cycles later from 0.08 to 0.44, the most of 11 tried that pile up no residue. Over the last 20 of 200 more cycles the mean growth is 0.44 with that haste, and 0.08 without."}}, "optB88-vdW": {"outcomes": {"50 to 225 °C": "no growth of Rh", "250 to 650 °C": "unlimited growth"}, "°C": [100, 150, 200, 250, 300, 350, 400], "Rh in a cycle": [0, 0, 0.0099, 0.38, 7.5, 28, 170], "Rh from the precursor alone, with no sink for its carbon": [0, 0, 0.006, 0.18, 2.6, 22, 160], "Rh from the precursor alone, if its residues can form solids, and its carbon graphite, with no barrier": [0, 0, 0.006, 0.18, 2.6, 22, 160], "C left in broken ligands by its first dose": [0, 0, 0, 0, 0, 0, 0], "at_225_°C_where_the_cycles_give_no_growth": {"left_on_each_nm2": {"Cl*": 0.8}, "most_limiting_step": "RhCl* → Rh* + Cl*, in the dose and purge of H2O. Its barrier on the bare face is 0.26 eV. Made ten times faster both ways, it raises the growth a few cycles later from 0.065 to 0.15, the most of 4 tried that pile up no residue. Over the last 20 of 200 more cycles the mean growth is 0.14 with that haste, and 0.065 without. It makes a bare adatom, which real growth may not need."}}, "RPBE": {"outcomes": {"50 to 125 °C": "no growth of Rh", "150 to 650 °C": "unlimited growth"}, "°C": [100, 150, 200, 250, 300, 350, 400], "Rh in a cycle": [0, 0.19, 6.5, 89, 540, 1700, 2500], "Rh from the precursor alone, with no sink for its carbon": [0.0086, 0.23, 6.5, 89, 540, 1700, 2500], "Rh from the precursor alone, if its residues can form solids, and its carbon graphite, with no barrier": [0.0086, 0.23, 6.5, 89, 540, 1700, 2500], "still_changing_in_the_last_cycle": "50 °C", "C left in broken ligands by its first dose": [0, 0, 0, 0, 0, 0, 0], "at_125_°C_where_the_cycles_give_no_growth": {"left_on_each_nm2": {"Cl*": 4.4, "RhCl3*": 1.1}, "most_limiting_step": "RhCl3* → RhCl3(g), in the dose and purge of H2O. Its barrier on the bare face is 3.10 eV. Made ten times faster both ways, it raises the growth a few cycles later from 0.041 to 0.078, the most of 3 tried that pile up no residue. Over the last 20 of 200 more cycles the mean growth is 0.073 with that haste, and 0.041 without. The gas's vapour pressure may be what limits it."}}, "rev-vdW-DF2, if every adsorbate crowds every other": {"50 to 225 °C": "no growth of Rh", "250 to 650 °C": "unlimited growth"}, "rev-vdW-DF2, if a metal atom can join or leave the film with one halogen, as at a kink": {"50 to 200 °C": "no growth of Rh", "225 to 650 °C": "unlimited growth"}}, "one_simulated_cycle": {"about": "Cycle 13 of rev-vdW-DF2's simulation at 250 °C, on each nm². Only the largest amounts are given.", "doses": [{"dose": "[RhCl(CO)2]2", "gases_given_off_less_taken_up": {"CO(g)": 0.94, "RhCl(CO)2(g)": -0.48, "Cl2(g)": 0.2, "CO2(g)": 0.014}, "left_after_its_purge": {"RhCl3*": 2.1, "Cl*": 1.8}}, {"dose": "H2O", "gases_given_off_less_taken_up": {"Cl2(g)": 0.03, "HCl(g)": 0.028, "H2O(g)": -0.014}, "left_after_its_purge": {"Cl*": 2.7, "RhCl3*": 1.8}}]}, "simulated_window_up_to_400_°C": {"rev-vdW-DF2": "none", "r²SCAN+rVV10": "none", "optB88-vdW": "none", "RPBE": "none", "agreement": "No functional has one.", "rev-vdW-DF2, if every adsorbate crowds every other": "none", "rev-vdW-DF2, if a metal atom can join or leave the film with one halogen, as at a kink": "none"}}